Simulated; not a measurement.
{"formula": "KV2O4(IO3)3", "space_group": "Ima2", "property": "formation and cohesive energy", "units": {"formation energy": "eV per atom", "cohesive energy": "eV per atom"}, "notes": ["The measured volume is a single paper's, mostly at room temperature, and other papers' can differ from it by 1 or 2%.", "These energies are for 0 K, without zero-point motion, and without spin–orbit coupling unless their method names it.", "The starting structure is a measured one from the Crystallography Open Database, with 38 atoms in the primitive cell.", "The ground states with a U are in PBE+U (U = 2.4 eV on V).", "A method without structure_from relaxed the crystal itself. Its time sums all of its runs on this crystal, with any search of magnetic orders. A method with structure_from starts from that ground state, whose runs its time leaves out, and so does one with relaxed_again_from, which then relaxes the crystal by its own method. Runs on elements and free atoms, which many crystals share, are mostly left out too. Machines differ, so like runs' times can differ severalfold. K-points are counted before symmetry."], "calculated": {"the local density approximation": [{"method": "LDA", "program": "our DFT code", "notes": ["Its PAW files were made for PBE, and in tests two programs' LDA formation energies typically differed by 0.01 eV per atom, and by 0.02 in oxides."], "values": {"formation energy": -1.487}, "volume_above_measured_percent": -11.0, "vCPU_hours": 0.36, "longest_run": "Our DFT code, LDA single point (38 atoms, 3×3×3 k-mesh, spin-polarised): 95 s on 4 vCPUs (AMD EPYC)"}], "GGAs": [{"method": "BLYP", "program": "our DFT code", "values": {"formation energy": -1.174}, "volume_above_measured_percent": 14.6, "vCPU_hours": 0.58, "longest_run": "Our DFT code, BLYP single point (38 atoms, 3×3×3 k-mesh, spin-polarised): 1.8 min on 4 vCPUs (AMD EPYC)"}, {"method": "PBE", "program": "VASP 6.6.1", "values": {"formation energy": -1.186}, "volume_above_measured_percent": 4.8}, {"method": "PBE", "program": "our DFT code", "values": {"formation energy": -1.171}, "volume_above_measured_percent": 4.8, "vCPU_hours": 0.83, "longest_run": "Our DFT code, PBE single point (38 atoms, 3×3×3 k-mesh, spin-polarised): 1.7 min on 4 vCPUs (AMD EPYC)"}, {"method": "PBEsol", "program": "our DFT code", "values": {"formation energy": -1.257}, "volume_above_measured_percent": -5.0, "vCPU_hours": 0.35, "longest_run": "Our DFT code, PBEsol single point (38 atoms, 3×3×3 k-mesh, spin-polarised): 1.8 min on 4 vCPUs (AMD EPYC)"}, {"method": "PBEsol", "program": "VASP 6.6.1", "values": {"formation energy": -1.274}, "volume_above_measured_percent": -5.0}, {"method": "revPBE", "program": "our DFT code", "values": {"formation energy": -1.035}, "volume_above_measured_percent": 19.6, "vCPU_hours": 0.59, "longest_run": "Our DFT code, revPBE single point (38 atoms, 3×3×3 k-mesh, spin-polarised): 92 s on 4 vCPUs (AMD EPYC)"}, {"method": "RPBE", "program": "our DFT code", "caution": "Some of these results are doubtful; see the notes after them.", "values": {"formation energy": -1.04}, "volume_above_measured_percent": 58.4, "vCPU_hours": 0.78, "longest_run": "Our DFT code, RPBE single point (38 atoms, 3×3×3 k-mesh, spin-polarised): 1.7 min on 4 vCPUs (AMD EPYC)", "notes_on_the_results": {"notes": ["Its relaxation moved far from the starting structure, so its bonding may differ from the real crystal's."]}}], "GGAs with dispersion forces": [{"method": "BEEF-vdW", "program": "VASP 6.6.1", "values": {"formation energy": -1.176}, "volume_above_measured_percent": 7.6}, {"method": "optB86b-vdW", "program": "VASP 6.6.1", "values": {"formation energy": -1.316}, "volume_above_measured_percent": -4.2}, {"method": "optB88-vdW", "program": "VASP 6.6.1", "values": {"formation energy": -1.357}, "volume_above_measured_percent": -2.8}, {"method": "PBE+D3", "program": "our DFT code", "values": {"formation energy": -1.206}, "volume_above_measured_percent": -2.3, "vCPU_hours": 0.4, "longest_run": "Our DFT code, PBE+D3 single point (38 atoms, 3×3×3 k-mesh, spin-polarised): 1.7 min on 4 vCPUs (AMD EPYC)"}, {"method": "rev-vdW-DF2", "program": "VASP 6.6.1", "values": {"formation energy": -1.301}, "volume_above_measured_percent": -3.5}, {"method": "revPBE+D3", "program": "our DFT code", "values": {"formation energy": -1.105}, "volume_above_measured_percent": -1.6, "vCPU_hours": 0.65, "longest_run": "Our DFT code, revPBE+D3 single point (38 atoms, 3×3×3 k-mesh, spin-polarised): 88 s on 4 vCPUs (AMD EPYC)"}, {"method": "rVV10", "program": "VASP 6.6.1", "values": {"formation energy": -1.327}, "volume_above_measured_percent": -0.8}, {"method": "vdW-DF-cx", "program": "VASP 6.6.1", "values": {"formation energy": -1.275}, "volume_above_measured_percent": -5.4}, {"method": "vdW-DF2", "program": "VASP 6.6.1", "values": {"formation energy": -1.347}, "volume_above_measured_percent": 7.3}, {"method": "vdW-DF3-opt2", "program": "VASP 6.6.1", "values": {"formation energy": -1.336}, "volume_above_measured_percent": -4.8}], "meta-GGAs": [{"method": "LAK", "program": "VASP 6.6.1", "values": {"formation energy": -1.328}, "volume_above_measured_percent": 1.9, "notes_on_the_results": {"notes": ["Its formation energy is from bcc K (space group Im-3m), bcc V (space group Im-3m, antiferromagnetic in LAK, unlike the real metal), solid I₂ (space group Cmce) and O₂ molecules."]}}, {"method": "MS2", "program": "VASP 6.6.1", "values": {"formation energy": -1.249}, "volume_above_measured_percent": -2.6}, {"method": "revTPSS", "program": "VASP 6.6.1", "notes": ["In our tests this functional took one or more elements, which it isn't run on, to energies that seem too low by over 0.1 eV per atom. A compound could do the same."], "values": {"formation energy": -1.169}, "volume_above_measured_percent": -1.3}, {"method": "r²SCAN", "program": "our DFT code", "values": {"formation energy": -1.263, "cohesive energy": 3.94}, "volume_above_measured_percent": -1.3, "vCPU_hours": 1.1, "longest_run": "Our DFT code, r²SCAN single point (38 atoms, 3×3×3 k-mesh, spin-polarised): 71 s on 16 vCPUs (Intel Xeon)"}, {"method": "r²SCAN", "program": "VASP 6.6.1", "values": {"formation energy": -1.293, "cohesive energy": 3.94}, "volume_above_measured_percent": -1.4}, {"method": "r²SCAN+D3", "program": "our DFT code", "values": {"formation energy": -1.282}, "volume_above_measured_percent": -4.0, "vCPU_hours": 0.44, "longest_run": "Our DFT code, r²SCAN+D3 relaxation (38 atoms, 3×3×3 k-mesh, 10 steps): 27 s on 16 vCPUs (AMD EPYC)"}, {"method": "r²SCAN+D4", "program": "our DFT code", "values": {"formation energy": -1.301}, "volume_above_measured_percent": -3.6, "vCPU_hours": 0.59, "longest_run": "Our DFT code, r²SCAN+D4 single point (38 atoms, 72 k-points): 42 s on 16 vCPUs (AMD EPYC)"}, {"method": "r²SCAN+rVV10", "program": "our DFT code", "values": {"formation energy": -1.315, "cohesive energy": 4.06}, "volume_above_measured_percent": -4.9, "vCPU_hours": 0.61, "longest_run": "Our DFT code, r²SCAN+rVV10 single point (38 atoms, 3×3×3 k-mesh, spin-polarised): 36 s on 16 vCPUs (AMD EPYC)"}, {"method": "SCAN", "program": "VASP 6.6.1", "values": {"formation energy": -1.327}, "volume_above_measured_percent": -3.3, "notes_on_the_results": {"notes": ["Its formation energy is from bcc K (space group Im-3m), bcc V (space group Im-3m, ferromagnetic in SCAN, unlike the real metal), solid I₂ (space group Cmce) and O₂ molecules."]}}, {"method": "r²SCAN+rVV10, corrected for spin–orbit coupling", "program": "our DFT code", "structure_from": "r²SCAN+rVV10", "spin_orbit_shift_from": {"formation energy": "r²SCAN+rVV10+SOC in our DFT code"}, "values": {"formation energy": -1.304}, "vCPU_hours": 0.16, "longest_run": "Our DFT code, r²SCAN+rVV10+SOC single point with band energies (38 atoms, 16 k-points, bands at 9 k-points): 35 s on 16 vCPUs (AMD EPYC)"}, {"method": "r²SCAN, corrected for spin–orbit coupling", "program": "our DFT code", "structure_from": "r²SCAN", "spin_orbit_shift_from": {"formation energy": "r²SCAN+SOC in our DFT code"}, "values": {"formation energy": -1.253}, "vCPU_hours": 0.16, "longest_run": "Our DFT code, r²SCAN+SOC single point with band energies (38 atoms, 16 k-points, bands at 9 k-points): 36 s on 16 vCPUs (AMD EPYC)"}], "functionals with a Hubbard U": [{"method": "PBE+U", "program": "our DFT code", "is_fitted_to_such_measurements": true, "notes": ["The reference energies of O₂, F₂, Cl₂ and each metal with a U, and most values of U, were fitted to measured formation enthalpies, which may have included this crystal's."], "values": {"formation energy": -1.406}, "volume_above_measured_percent": 4.6, "vCPU_hours": 0.68, "longest_run": "Our DFT code, PBE+U single point (38 atoms, 3×3×3 k-mesh, spin-polarised): 89 s on 4 vCPUs (AMD EPYC)"}], "hybrid functionals": [{"method": "B3LYP", "program": "our DFT code", "values": {}, "volume_above_measured_percent": 8.4, "vCPU_hours": 3.5, "longest_run": "Our DFT code, B3LYP relaxation (38 atoms, 16 k-points, 10 steps): 5.3 min on 16 vCPUs (AMD EPYC)"}, {"method": "HSE06", "program": "our DFT code", "values": {"formation energy": -1.123}, "volume_above_measured_percent": 1.6, "vCPU_hours": 4.4, "longest_run": "Our DFT code, HSE06 relaxation (38 atoms, 16 k-points, 9 steps): 6.2 min on 16 vCPUs (Intel Xeon)", "notes_on_the_results": {"notes": ["Its formation energy is from bcc K (space group Im-3m), bcc V (space group Im-3m, ferromagnetic in the lowest state that our search found in HSE06, unlike the real metal; the moments lower it by about 35 meV per atom), solid I₂ (space group Cmce) and O₂ molecules."]}}, {"method": "HSE06+D3", "program": "our DFT code", "values": {"formation energy": -1.14}, "volume_above_measured_percent": -5.5, "vCPU_hours": 1.8, "longest_run": "Our DFT code, HSE06+D3 relaxation (38 atoms, 16 k-points, 9 steps): 2.5 min on 16 vCPUs (AMD EPYC)", "notes_on_the_results": {"notes": ["Its formation energy is from bcc K (space group Im-3m), bcc V (space group Im-3m, ferromagnetic in the lowest state that our search found in HSE06+D3, unlike the real metal; the moments lower it by about 35 meV per atom), solid I₂ (space group Cmce) and O₂ molecules."]}}, {"method": "HSEsol", "program": "our DFT code", "values": {"formation energy": -1.202}, "volume_above_measured_percent": -5.1, "vCPU_hours": 7.1, "longest_run": "Our DFT code, HSEsol relaxation (38 atoms, 16 k-points, 8 steps): 19 min on 16 vCPUs (AMD EPYC)", "notes_on_the_results": {"notes": ["Its formation energy is from bcc K (space group Im-3m), bcc V (space group Im-3m, ferromagnetic in the lowest state that our search found in HSEsol, unlike the real metal), solid I₂ (space group Cmce) and O₂ molecules."]}}, {"method": "PBE0", "program": "our DFT code", "values": {}, "volume_above_measured_percent": 1.3, "vCPU_hours": 2.8, "longest_run": "Our DFT code, PBE0 relaxation (38 atoms, 16 k-points, 9 steps): 3.0 min on 16 vCPUs (AMD EPYC)"}, {"method": "r²SCAN0", "program": "our DFT code", "values": {}, "volume_above_measured_percent": -2.3, "vCPU_hours": 4.6, "longest_run": "Our DFT code, r²SCAN0 relaxation (38 atoms, 16 k-points, 9 steps): 6.5 min on 16 vCPUs (AMD EPYC)"}, {"method": "r²SCANh", "program": "our DFT code", "values": {}, "volume_above_measured_percent": -1.6, "vCPU_hours": 2.4, "longest_run": "Our DFT code, r²SCANh relaxation (38 atoms, 16 k-points, 7 steps): 2.8 min on 16 vCPUs (AMD EPYC)"}, {"method": "HSE06, corrected for spin–orbit coupling", "program": "our DFT code", "structure_from": "HSE06", "spin_orbit_shift_from": {"formation energy": "r²SCAN+SOC in our DFT code"}, "values": {"formation energy": -1.113}, "vCPU_hours": 2.8, "longest_run": "Our DFT code, HSE06+SOC single point with band energies (38 atoms, 2×2×2 k-mesh, bands at 2 k-points): 5.0 min on 32 vCPUs (AMD EPYC)", "notes_on_the_results": {"notes": ["Its formation energy is from bcc K (space group Im-3m), bcc V (space group Im-3m, ferromagnetic in the lowest state that our search found in HSE06, unlike the real metal; the moments lower it by about 35 meV per atom), solid I₂ (space group Cmce) and O₂ molecules."]}}]}, "without_a_value": [{"methods": ["AM05 in VASP"], "why": "It ran, and gave no value of this that we count. Its report says: Elemental O couldn't be calculated in AM05, so there is no formation energy."}, {"methods": ["r²SCAN in ABINIT"]}, {"methods": ["r²SCAN-L in VASP"], "why": "Our set-up doesn't run it."}, {"methods": ["OFR2 in VASP"], "why": "Our set-up doesn't run it."}]}